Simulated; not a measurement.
{"formula": "Ti2CoNiPt2Al2", "space_group": "P-4m2", "property": "orbital make-up of the electronic states", "method": {"name": "r²SCAN, with Löwdin's projections of the states", "program": "our DFT code", "known_error": "In our tests on 61 crystals, our DFT code and VASP agreed within 0.05 eV on a centre and 1 point on a share nine times in ten, but another choice of orbitals often changes a share by 10 to 60% of itself, and typically moves a centre by 0.1 eV, or by 0.3 for an early metal's d and 0.7 for a metal's p."}, "notes": ["Our DFT code projects the states on free atoms' orbitals, made orthogonal by Löwdin's method, and our own script averages over energy, so counts and shares are approximate.", "A shell's centre is the mean energy of the middle 80% of its filled states, over all its element's atoms, and its marks are the means around their 10% and 90% points. Its count includes its share of the bonds, so a formally empty shell has one too.", "Energies are from the Fermi level, and states are counted down to −12 eV, or −17 for Ti 3d and Al 3p. A shell may have gaps between its marks, so its centre is a mean and needn't be a level. Weight in a distant band can pull a mark far out, and the centre too.", "Densities of states are of both spins, and are converged to about 5%, except beside narrow peaks and in dips. Those at the Fermi level are averaged over about 0.1 eV, so beside a steep edge they take in its tail.", "The rest of the states lies in shells that aren't named, such as most elements' outer s, or in no orbital, as between the atoms. Most metals' empty p shells aren't projected on, so their neighbours' counts and shares take in part of that weight.", "These states are calculated without spin–orbit coupling, which would split Pt 5d.", "The remaining notes are on the crystal's structure and ground state.", "r²SCAN can give a metal moments that are too large, or that the real one lacks, and can choose the wrong order."], "caution": "The crystal's structure or ground state is in some doubt; see the notes after the results.", "values": {"filled_shells": {"Ti 3d": {"electrons_per_atom": 2.9, "centre_eV": -2.83, "lower_mark_eV": -5.9, "upper_mark_eV": -0.5}, "Co 3d": {"electrons_per_atom": 7.8, "centre_eV": -2.59, "lower_mark_eV": -4.5, "upper_mark_eV": -1.4}, "Ni 3d": {"electrons_per_atom": 8.9, "centre_eV": -1.99, "lower_mark_eV": -3.4, "upper_mark_eV": -0.7}, "Pt 5d": {"electrons_per_atom": 8.9, "centre_eV": -4.78, "lower_mark_eV": -6.1, "upper_mark_eV": -2.7}, "Al 3p": {"electrons_per_atom": 2.6, "centre_eV": -4.05, "lower_mark_eV": -7.0, "upper_mark_eV": -1.1}}, "states_at_the_fermi_level_per_eV_per_atom": 0.45, "mean_states_per_eV_per_atom_in_ranges_from_the_fermi_level": {"−1.5 to 0 eV": 0.48, "−0.3 to 0 eV": 0.41, "0 to 0.3 eV": 0.49, "0 to 1.5 eV": 0.94}, "shares_at_the_fermi_level_percent": {"Ti 3d": 39, "Ni 3d": 24, "Pt 5d": 14, "Al 3p": 10, "Co 3d": 4, "the rest": 8}, "states_at_the_fermi_level_per_eV_per_atom_of_its_element": {"Ti 3d": 0.7, "Co 3d": 0.13, "Ni 3d": 0.87, "Pt 5d": 0.25, "Al 3p": 0.19}}, "structure": {"cell": {"a": 4.311, "c": 5.994}, "sites": [["Ti", "2g", 0, 0.5, 0.2524], ["Co", "1a", 0, 0, 0], ["Ni", "1c", 0.5, 0.5, 0.5], ["Pt", "1b", 0.5, 0.5, 0], ["Pt", "1d", 0, 0, 0.5], ["Al", "2g", 0, 0.5, 0.75]], "relaxed_in": "r²SCAN", "starting_structure": "a calculated one from the Open Quantum Materials Database"}, "ground_state": {"method": "r²SCAN", "program": "our DFT code", "energy_above_hull_meV_per_atom": 0, "magnetic_order": "antiferromagnetic", "kind_of_order_is_decided_in_this_method": false}, "notes_on_the_results": {"notes": ["Within 1.5 eV of the Fermi level the density of states, per eV and atom and averaged over about 0.1 eV, is highest (1.67) at +1.45 eV. Within 1.5 eV of the Fermi level it is lowest (0.15) at −1.15 eV.", "The remaining notes are on the crystal's structure and ground state.", "The magnetic order is undecided, since the lowest states are too close to rank with confidence."]}, "run_times": {"this_property": ["Our DFT code, r²SCAN single point with density of states (16 atoms, 192 k-points, 1,320-point k-mesh for the density of states, spin-polarised): 1.8 min on 16 vCPUs (AMD EPYC)."]}}